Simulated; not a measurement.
{"formula": "KAgHfTe2Se", "space_group": "P2_1/m", "property": "point defect", "of": {"defect": "Te on Se's site"}, "method": {"name": "HSE06 supercell at one k-point, with the atoms held where r²SCAN+rVV10 left them after a search in PBEsol, and corrected for its size", "program": "VASP 6.6.1, with our DFT code for the band gap and the permittivities, and pydefect 0.10.1 for the correction"}, "notes": ["An electron that might trap itself beside it wasn't sought. Only the nearest neighbours are listed, so longer bonds may be left out.", "The remaining notes are on the crystal's structure and ground state.", "r²SCAN+rVV10 puts Cu's and Ag's filled d levels too high, so such a compound's gap is typically 0.6 to 1.1 eV too narrow, and can close."], "caution": "Some of these results are doubtful; see the notes after them.", "structure": {"cell": {"a": 8.557, "b": 4.096, "c": 10.297, "beta": 109.94}, "sites": [["K", "2e", 0.2404, 0.25, 0.2254], ["Ag", "2e", 0.4261, 0.25, 0.8989], ["Hf", "2e", 0.8219, 0.25, 0.3454], ["Te", "2e", 0.4067, 0.25, 0.6268], ["Te", "2e", 0.7803, 0.25, 0.0597], ["Se", "2e", 0.9594, 0.25, 0.627]], "relaxed_in": "r²SCAN+rVV10", "starting_structure": "a calculated one from the Open Quantum Materials Database"}, "values": {"host_band_gap_eV": 0.62, "stable_charges": [0], "transition_levels": []}, "ground_state": {"method": "r²SCAN+rVV10", "program": "our DFT code", "energy_above_hull_meV_per_atom": 0, "magnetic_order": "none"}, "notes_on_the_results": {"notes": ["Charges from +2 to −2 were calculated, in a supercell of 48 atoms whose images lie 10.9 Å apart. There, at one mean-value k-point, away from Γ, VASP relaxed 15 defect structures with PBEsol, and then, with r²SCAN+rVV10, the best at each charge that the defect held. A relaxation stops, often at its first step in the second functional, once it is predicted to gain under 4 meV more in the first or 8 meV in the second, and that gain is counted. One that runs out of steps may have up to 50 meV left. The size correction (after Kumagai and Oba) uses a static permittivity of 9 to 25 by axis, from our DFT code's perturbation theory with r²SCAN. That functional gives this crystal a direct gap of only 0.35 eV, so the permittivity is a rough one, from a coarse k-mesh that avoids the points of high symmetry.", "VASP then ran HSE06 on one of the defect's structures and on the perfect cell, with the atoms held. Those are the states that were stable in r²SCAN or might become so, and the hybrid hasn't tested any other charge. The valence-band top is the perfect cell's highest level, moved by r²SCAN's step from its k-point to the true top, and the gap of 0.6 eV is HSE06's by our DFT code. These values leave out spin–orbit coupling, which narrows the ground state's gap by 0.04 eV.", "The defect is neutral at every Fermi level, with no level found in the gap. No positive state was found to be stable in the gap. No negative state was found to be stable in the gap.", "Counting from the valence-band top, the study from r²SCAN+rVV10's energies, in the same gap, has no level in the gap.", "At a charge of 0, it has 3 Hf at 2.90 Å and 2 K at 3.34 Å, where Se had 3 Hf at 2.73 Å and 2 K at 3.35 Å."], "on_the_method": {"known_error": "This sort of defect wasn't checked systematically, but donors' levels deeper than 0.1 eV were 0.3 eV from measured ones on average, and anion vacancies' 0.5 eV."}}, "run_times": {"this_property": ["Our DFT code, r²SCAN single point, 2 runs (12 atoms): 18 s (32 k-points) and 43 s (120 k-points) on 4 vCPUs (Intel Xeon).", "Our DFT code, r²SCAN single point with band energies, 2 runs (12 atoms, 72 k-points): 15 s (bands at 120 k-points) and 21 s (bands at 37 k-points) on 16 vCPUs.", "Our DFT code, r²SCAN single point with band energies (12 atoms, 70 k-points, bands at 4 k-points): 27 s on 4 vCPUs (Intel Xeon).", "Our DFT code, HSE06 single point with band energies, 2 runs (12 atoms, 48 k-points): 6.0 min (bands at 3 k-points) and 6.5 min (bands at 5 k-points) on 16 vCPUs (Intel Xeon).", "Our DFT code, HSE06 single point (12 atoms, 48 k-points): 2.9 min on 16 vCPUs (Intel Xeon).", "Our DFT code, r²SCAN DFPT permittivity and Born charges with their ground state (12 atoms, 30 k-points): 5.8 min on 16 vCPUs (Intel Xeon).", "Our DFT code, r²SCAN DFPT Γ-point phonons with their ground state (12 atoms, 30 k-points): 23 min on 16 vCPUs (Intel Xeon).", "pydefect, finite-size charge corrections, 12 runs: 2 to 3 s each on 4 vCPUs, summing to 27 s.", "Its runs, timed or not, include those on the perfect crystal, and the semilocal search for the defect's structures."]}}